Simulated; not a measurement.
{"formula": "K5UBr8", "space_group": "I-4", "property": "refractive index and optical absorption", "method": {"name": "r²SCAN+U by independent particles, moved to HSE06's gap, without excitons, local fields, phonons or spin–orbit coupling", "program": "dft", "known_error": "We have no test on magnets, and in our tests on 54 other crystals with direct gaps over 1.2 eV, it missed the refractive index measured below the gap by 3% on average."}, "notes": ["In a magnet one shift for all transitions is crude, and those within an ion's own shell, which colour many such crystals, are missing. Its magnetic order, with its orbitals, has less symmetry than the given structure, and so adds to any difference between polarisations. Domains, or warmth, would average that part out. With uranium, spin–orbit coupling could lower the edge by anything from almost nothing to about 1.2 eV, and no value from this spectrum is corrected for that. If p, d or f levels of uranium form a band edge, spin–orbit coupling mixes them, which can brighten a weak or forbidden transition, though not one that parity forbids, and can shrink the spread between polarisations. r²SCAN+U misplaces the f levels of uranium, so the transitions from or to them are unreliable.", "Spin–orbit coupling, which is left out, splits a partly filled f shell, and may change the gap and this spectrum markedly.", "The onsets share the error of HSE06's gap. We have no test on such magnets, and in our tests on four magnetic dioxides of actinides HSE06 missed the measured gap by 0.3 eV on average.", "The remaining notes are on the crystal's structure and ground state.", "The ground state's moments on uranium are the spins alone, without the orbital moments that spin–orbit coupling brings. The real moments on uranium, and their order, may be quite different, or they may vanish.", "In our tests on UO₂, CeO₂ and CeF₃, the gap in r²SCAN+U was about 1 to 3 eV too narrow (against the measured gaps in Chen and Kaltsoyannis, J. Phys. Chem. C 126, 11426, 2022; Lukens et al., Chemical Science, 2023; and Itoh et al., Journal of Luminescence, 2009).", "r²SCAN+U can choose the wrong magnetic order, or give one to a crystal that really has none."], "caution": "Some of these results are doubtful; see the notes after them.", "structure": {"cell": {"a": 9.678, "c": 9.723}, "sites": [["K", "2a", 0, 0, 0], ["K", "8g", 0.1193, 0.2541, 0.6392], ["U", "2c", 0, 0.5, 0.25], ["Br", "8g", 0.065, 0.3293, 0.9733], ["Br", "8g", 0.069, 0.2021, 0.3145]], "relaxed_in": "r²SCAN+U (U = 1 eV on uranium)", "starting_structure": "a calculated one from the Alexandria database"}, "values": {"refractive_index_at_long_wavelengths": 1.74, "electronic_permittivity": 3.04, "refractive_index_at_589_nm": 1.77, "refractive_index_at_589_nm_by_polarisation": {"across c": 1.77, "along c": 1.78}, "birefringence_at_long_wavelengths": 0.007, "birefringence_at_589_nm": 0.01, "abbe_number": 32, "onset_of_direct_absorption_at_1_per_μm_eV": 3.67, "onset_above_band_gap_eV": 0.16, "onset_of_direct_absorption_at_10_per_μm_eV": 6.08, "direct_absorption_at_589_nm_per_μm": 0, "efficiency_of_an_ideal_solar_cell_0.5_μm_thick_by_direct_absorption_percent": 0.6}, "ground_state": {"method": "r²SCAN+U", "program": "dft", "energy_above_hull_meV_per_atom": 29, "magnetic_order": "ferromagnetic", "kind_of_order_is_decided_in_this_method": false}, "notes_on_the_results": {"notes": ["Every transition is moved up by 1.06 eV, which makes the least direct gap 3.51 eV, as in HSE06. That is also its band gap.", "The transition across r²SCAN+U's least direct gap, at Γ, is forbidden or nearly so: its Kane energy 2|p|²/m is under 0.01 eV. The first transition at that point whose mean Kane energy is 1 eV or more lies 2.41 eV higher.", "Some polarisation reaches 1 per μm at 3.64 eV, and each has done so by 3.80 eV. But they don't all reach it at once until 4.70 eV. By axis, it is first reached at 3.74 eV across c and 3.64 eV along c.", "Up to 11 eV, the mean ε₂, smoothed by 0.1 eV, has peaks of 0.39 at 4.0 eV, 0.44 at 5.0 eV, 4.3 at 8.8 eV and 4.0 at 9.9 eV.", "The order of its spins splits polarisations that the given structure makes alike, so the spread of the onsets is unsure, and the birefringence may owe something to that order.", "The remaining notes are on the crystal's structure and ground state.", "The magnetic order is undecided, since the lowest states are too close to rank with confidence. The spins lie 8.4 Å or more apart and hardly couple, so they would be paramagnetic at all but the lowest temperatures.", "An order of the f orbitals strains the crystal by up to 0.2% and shifts atoms by up to 0.03 Å, which is averaged out in the structure that is given."]}, "run_times": {"this_property": ["HSE06 single point with band energies (14 atoms, 3×3×3 k-mesh, bands at 5 k-points, spin-polarised): 23 min on 16 vCPUs (Intel Xeon).", "HSE06 single point with band energies (14 atoms, 3×3×3 k-mesh, bands at 5 k-points, spin-polarised): 10 min on 32 vCPUs (Intel Xeon).", "PBEsol+U single point, 2 runs (14 atoms, 2×2×2 k-mesh, spin-polarised): 19 to 20 s each on 4 vCPUs (Intel Xeon).", "PBEsol+U search for the lowest filling of the orbitals (14 atoms, 2×2×2 k-mesh, spin-polarised, light settings): 2.0 min on 4 vCPUs (Intel Xeon).", "r²SCAN+U single point with independent-particle optics, 2 runs (14 atoms, 96 k-points, spin-polarised): 6.2 min (1 k-point for the optics, 40 empty bands) and 20 min (91 empty bands, k·p interpolation between the k-points) on 16 vCPUs (Intel Xeon).", "Together these used 19 vCPU-hours."]}}